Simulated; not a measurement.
{"formula": "BaCaGa4", "space_group": "Immm", "property": "Bader charges", "method": {"name": "r²SCAN, with Bader's analysis of the density", "program": "our DFT code", "known_error": "In our tests on over 100 crystals, our DFT code's and VASP's mean charges of an element differed by 0.01 e in the median, and by about 0.3 e at most, in perchlorates, where our DFT code's match a calculation with all the electrons."}, "notes": ["A Bader charge is not an oxidation state: in a salt it's usually smaller, and in an alloy it also counts how the atoms share the space.", "Our own script averages the atoms' charges, and gives any maximum of the density on a bond between two like atoms of a non-metal or metalloid to those atoms.", "Electrons between the atoms, as in an electride, count as an atom's unless the density has a maximum there."], "structure": {"cell": {"a": 4.314, "b": 7.507, "c": 9.692}, "sites": [["Ba", "2a", 0, 0, 0], ["Ca", "2c", 0.5, 0.5, 0], ["Ga", "8l", 0, 0.3342, 0.247]], "relaxed_in": "r²SCAN", "starting_structure": "a calculated one from the Alexandria database"}, "values": {"mean_charges_e": {"Ba": 1.22, "Ca": 1.42, "Ga": -0.66}, "mean_basin_volumes_Å3": {"Ba": 27.8, "Ca": 17.0, "Ga": 28.1}}, "ground_state": {"method": "r²SCAN", "program": "our DFT code", "energy_above_hull_meV_per_atom": 47, "magnetic_order": "none"}, "run_times": {"this_property": ["Our DFT code, r²SCAN single point with Bader charges (6 atoms, 576 k-points): 26 s on 4 vCPUs (Intel Xeon)."]}}